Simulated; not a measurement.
{"formula": "TiCrAlC", "space_group": "P6_3mc", "property": "altermagnetism and spin splitting", "method": {"name": "r²SCAN", "program": "dft", "known_error": "Its classing of a given order agreed with a second analysis for all 137 antiferromagnets in our tests, so it is as sure as the calculated order and structure."}, "notes": ["The remaining notes are on the crystal's structure and ground state.", "r²SCAN puts the magnetic metals Cr, Fe and Co too low in energy beside many of their compounds, so one that has been made can seem unstable, most of all where that element is among its competing phases.", "r²SCAN can give a metal moments that are too large, or that the real one lacks, and can choose the wrong order."], "caution": "The crystal's structure or ground state is in some doubt; see the notes after the results.", "structure": {"cell": {"a": 2.954, "c": 13.215}, "sites": [["Ti", "2b", "1/3", "2/3", 0], ["Cr", "2b", "1/3", "2/3", 0.331], ["Al", "2b", "1/3", "2/3", 0.6731], ["C", "2a", 0, 0, 0.409]], "relaxed_in": "r²SCAN", "starting_structure": "a calculated one from the Open Quantum Materials Database"}, "values": {"is_altermagnet": false, "largest_spin_moment_within_a_sphere_μB": 1.3, "best_other_order_less_best_altermagnet_meV_per_magnetic_atom": -27}, "ground_state": {"method": "r²SCAN", "program": "dft", "energy_above_hull_meV_per_atom": 159, "magnetic_order": "antiferromagnetic"}, "notes_on_the_results": {"notes": ["In the calculated order, spins are opposed in 2/3 of the Cr–Cr pairs at 2.95 Å. The real crystal's pattern can be another.", "It isn't an altermagnet, since a translation takes one spin's atoms to the other's, which makes the two spins' bands the same at every k-point. Of the orders that were searched, the best altermagnet lies 27 meV per Cr higher. That compares the best order of each sort on the structure and k-points of the search's rougher runs, and so leaves out what each gains by relaxing.", "The remaining notes are on the crystal's structure and ground state.", "A non-collinear magnetic order, of which none was calculated, is likely to be lower.", "In its magnetic order, a distortion strains the crystal by up to 0.3%, which is averaged out in the structure that is given."]}}